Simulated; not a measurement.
{"formula": "Y4As2PSe", "space_group": "P2/m", "property": "relaxed structure and formation energy", "method": {"name": "r²SCAN", "program": "dft", "known_error": "On compounds other than oxides and halides in our tests, it missed measured formation enthalpies by 0.06 eV per atom and volumes by 1.6% on average. Its competing phases and elements may have used any of our builds. Put on one zero, their energies agreed within 0.13 meV per atom in nine of ten, but about one magnetic run in fifty ended in another state."}, "notes": ["A learned potential took the relaxation's first steps, and DFT finished it. No distortion of lower symmetry was looked for, except any that an order of spins or orbitals brings, so the crystal may be unstable against one.", "The hull is built from a list of measured and predicted phases of these elements, in the same method. Most of those were relaxed by a learned potential and then loosely by DFT, which in a few left the potential's cell as it was.", "In our tests the cohesive energies of 22 transition metals missed by 0.4 eV per atom on average, and a compound carries its elements' errors in proportion.", "The states at the Fermi level are averaged over about 0.1 eV.", "A label such as Y1 counts that element's sites, in the structure's order.", "The formation energy is relative to hcp Y (ferromagnetic in r²SCAN, unlike the real metal; the moments lower that metal by about 40 meV per Y atom), black As (not its usual form), black P (measured enthalpies usually start from red P or else from white P, which lies higher) and trigonal Se.", "Our list of phases has no other structure of this formula, so none was compared."], "values": {"formation_energy_eV_per_atom": -1.94, "energy_above_hull_meV_per_atom": 10, "cohesive_energy_eV_per_atom": 5.46, "band_gap_eV": 0.0, "states_at_fermi_level_per_eV_per_atom": 0.2, "unenhanced_sommerfeld_coefficient_mJ_per_K2_per_mol_of_atoms": 0.48, "density_g_per_cm3": 5.32, "volume_Å3_per_atom": 24.02, "magnetic_order": "none", "dimensions_of_bonding": 3, "is_polar": false, "nearest_neighbours_Å": {"Y–As": 2.85, "Y–P": 2.85, "Y–Se": 2.92}, "neighbours": {"Y1": "3 As (1 at 2.85 and 2 at 2.91 Å), 2 P at 2.86 Å and 1 Se at 2.92 Å [YAs₃P₂Se octahedron]", "Y2": "3 As (2 at 2.85 and 1 at 2.91 Å), 1 P at 2.85 Å and 2 Se at 2.93 Å [YAs₃PSe₂ octahedron]", "As1": "6 Y at 2.85 Å", "As2": "6 Y at 2.91 Å", "P": "6 Y (2 at 2.85 and 4 at 2.86 Å)", "Se": "6 Y (2 at 2.92 and 4 at 2.93 Å)"}, "shortest_distances_of_other_pairs_Å": {"Y–Y": 3.97}, "lowest_mixture_of_other_formulas": [{"formula": "Y6As5Se", "space_group": "C2/m", "share_of_atoms": 0.6, "formation_energy_eV_per_atom": -1.903, "structure_is_from": "Alexandria"}, {"formula": "Y3P2Se", "space_group": "P-3m1", "share_of_atoms": 0.3, "formation_energy_eV_per_atom": -2.01, "structure_is_from": "OQMD"}, {"formula": "Y2PSe", "space_group": "R-3m", "share_of_atoms": 0.1, "formation_energy_eV_per_atom": -2.048, "structure_is_by_analogy": true}], "energy_above_that_mixture_meV_per_atom": 10}, "structure": {"cell": {"a": 7.056, "b": 4.082, "c": 7.072, "beta": 109.4}, "sites": [["Y", "2m", 0.2514, 0, 0.7575], ["Y", "2n", 0.2454, 0.5, 0.2405], ["As", "1a", 0, 0, 0], ["As", "1f", 0, 0.5, 0.5], ["P", "1e", 0.5, 0.5, 0], ["Se", "1g", 0.5, 0, 0.5]], "relaxed_in": "r²SCAN", "before_relaxation": {"source": "a calculated one from the Alexandria database", "space_group": "P2/m", "cell": {"a": 7.069, "b": 4.088, "c": 7.087, "beta": 109.36}, "sites": [["Y", "2m", 0.2523, 0, 0.7579], ["Y", "2n", 0.2461, 0.5, 0.2405], ["As", "1a", 0, 0, 0], ["As", "1f", 0, 0.5, 0.5], ["P", "1e", 0.5, 0.5, 0], ["Se", "1g", 0.5, 0, 0.5]]}}, "notes_on_the_results": {"notes": ["Through its 3 As, 2 P and 1 Se, Y1 shares edges with 12 Y, and corners with 6 Y (Y–As/P/Se–Y 180°). Through its 3 As, 1 P and 2 Se, Y2 shares edges with 12 Y, and corners with 6 Y (Y–As/P/Se–Y 180°).", "No lower state came from starting with parallel spins."]}, "run_times": {"relaxation_and_ground_state": ["The learned potential PET-MAD, first guess at the structure, which DFT may not use (8 atoms): 18 s on 4 vCPUs (AMD EPYC).", "r²SCAN single point, 4 runs (8 atoms): from 13 s (168 k-points, light settings) to 21 s (168 k-points, spin-polarised, light settings) on 4 vCPUs (AMD EPYC), summing to 69 s.", "r²SCAN single point (8 atoms, 432 k-points): 9 s on 16 vCPUs (AMD EPYC).", "r²SCAN relaxation (8 atoms, 224 k-points, 4 steps): 11 s on 16 vCPUs (AMD EPYC).", "r²SCAN single point with band energies (8 atoms, 240 k-points, bands at 298 k-points): 13 s on 16 vCPUs (AMD EPYC).", "Together these used 15 vCPU-minutes."]}}